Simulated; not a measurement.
{"formula": "NaCeMo2O8", "space_group": "I-4", "property": "magnetic ground state among collinear orders", "method": {"name": "r²SCAN+U (U = 1 eV on Ce and 2.7 eV on Mo)", "program": "dft", "known_error": "On oxides and halides of Ce and uranium we have tested it on only two measured magnets, which are too few to give its error."}, "notes": ["The moments are spins alone, and a site's is that within a sphere whose radius is about 0.4 of its atom's shortest bond.", "The electrons with a U may settle in several states, and this is the lowest that a search found in this cell. The moment on Ce is the spin alone, without the orbital moment, which opposes the spin and is usually larger.", "In our tests on UO₂, CeO₂ and CeF₃, the gap in r²SCAN+U was about 1 to 3 eV too narrow (against the measured gaps in Chen and Kaltsoyannis, J. Phys. Chem. C 126, 11426, 2022; Lukens et al., Chemical Science, 2023; and Itoh et al., Journal of Luminescence, 2009)."], "caution": "Some of these results are doubtful; see the notes after them.", "values": {"magnetic_order": "ferromagnetic", "kind_of_order_is_decided_in_this_method": false, "net_moment_μB_per_formula_unit": 1.0, "magnetisation_T": 0.071, "site_moments_μB": {"Ce": 0.95}}, "structure": {"cell": {"a": 5.317, "c": 11.545}, "sites": [["Na", "2a", 0, 0, 0], ["Ce", "2c", 0, 0.5, 0.25], ["Mo", "2b", 0, 0, 0.5], ["Mo", "2d", 0, 0.5, 0.75], ["O", "8g", 0.1437, 0.2362, 0.4137], ["O", "8g", 0.1501, 0.7397, 0.832]], "relaxed_in": "r²SCAN+U (U = 1 eV on Ce and 2.7 eV on Mo)", "starting_structure": "a calculated one from the Materials Project"}, "ground_state": {"method": "r²SCAN+U", "program": "dft", "energy_above_hull_meV_per_atom": 0}, "notes_on_the_results": {"notes": ["The lowest orders that were compared lie within 1 meV per magnetic atom of each other, so in this method the crystal would order only below about 10 K, if at all, unless other pairs of spins couple more strongly.", "The magnetic order is undecided, since the lowest states are too close to rank with confidence. One of them has opposed spins and no net moment, and the values are for another.", "This is the lowest state found from five collinear starts. With the full k-points, and relaxed only where that promised a gain, the best other state, in which the share of Ce–Ce pairs that are opposed is all at 5.32 Å and half at 6.89 Å, lies within 0.1 meV per Ce of it."]}}